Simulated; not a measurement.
{"formula": "La3CoAl2O9", "space_group": "P-3m1", "property": "lattice thermal conductivity", "of": {"temperature_K": 300}, "method": {"name": "harmonic phonons by finite displacements in r²SCAN+U", "program": "Our DFT code for the forces and phonopy 4.13 for the interpolation, with our own scripts for the force constants and sums", "known_error": "In our tests of r²SCAN, 11 of 136 crystals with a measured structure had an imaginary mode, and in 7 crystals whose lowest mode was at 20i to 73i cm⁻¹, VASP's lay within 9 cm⁻¹ of it."}, "notes": ["The remaining notes are on the crystal's structure and ground state.", "In a compound of low-spin Fe, Co or Ni without moments, the gap in r²SCAN+U can be too wide as well as too narrow."], "caution": "Some of these results are doubtful; see the notes after them.", "structure": {"cell": {"a": 5.355, "c": 6.561}, "sites": [["La", "1a", 0, 0, 0], ["La", "2d", "1/3", "2/3", 0.3386], ["Co", "1b", 0, 0, 0.5], ["Al", "2d", "1/3", "2/3", 0.8378], ["O", "3e", 0.5, 0, 0], ["O", "6i", 0.1676, 0.8324, 0.6678]], "relaxed_in": "r²SCAN+U (U = 2.3 eV on Co)", "starting_structure": "a calculated one from the Alexandria database"}, "values": {"conductivity_W_per_m_K": null}, "ground_state": {"method": "r²SCAN+U", "program": "our DFT code", "energy_above_hull_meV_per_atom": 3, "magnetic_order": "none"}, "notes_on_the_results": {"notes": ["No conductivity was calculated, since the Boltzmann equation needs every phonon to be real.", "There are imaginary modes at 1 of the 4 wavevectors that were calculated. The lowest calculated mode is 119i cm⁻¹ at A. It has 100% of its kinetic energy on O, and moves the atoms mostly perpendicular to c. O moves furthest. So the crystal would distort at 0 K, unless zero-point motion prevents it. Heat can make such a structure stable, which harmonic phonons can't show."]}, "run_times": {"this_property": ["Our DFT code, r²SCAN+U single point (15 atoms, 144 k-points): 12 s on 4 vCPUs (AMD EPYC).", "Our DFT code, r²SCAN+U single point, 52 runs: from 9 s (15 atoms, 144 k-points) to 32 s (30 atoms, 72 k-points) on 16 vCPUs (AMD EPYC), summing to 17 min.", "Our DFT code, r²SCAN+U DFPT permittivity and Born charges with their ground state (15 atoms, 72 k-points, further k-points of its own for the field's response): 18 s on 16 vCPUs (AMD EPYC).", "phonopy, phonon spectrum and thermal properties from given force constants (15 atoms): 4 s on 4 vCPUs (AMD EPYC).", "phonopy, phonon density of states from given force constants (15 atoms): 3 s on 4 vCPUs (AMD EPYC).", "Together these used 4.5 vCPU-hours."]}}